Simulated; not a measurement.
{"formula": "KAmPO4", "space_group": "Pnma", "property": "magnetic ordering temperature, exchange couplings and magnons", "method": {"name": "r²SCAN fit to collinear orders' energies, with a classical Monte Carlo", "program": "The DFT code and UppASD 6.0.2", "known_error": "Our tests had too few crystals with such spins to give its error."}, "notes": ["The couplings are from the energies of collinear orders, with the relaxed crystal held. 15 runs were made, in cells of up to 56 atoms. The k-meshes have 12 to 24 points.", "The Curie–Weiss temperature is much rougher than an ordering temperature, and can have the wrong sign where couplings compete.", "With the same couplings, quantum spins S would have mean-field and Curie–Weiss temperatures (S + 1)/S times as large as these classical ones.", "The remaining notes are on the crystal's structure and ground state.", "Nearly all the compounds of Am from which the hull is built are copies of like elements' compounds, so a missing competing phase is likelier than usual.", "A partly filled 5f shell has several states in r²SCAN, and a calculation can end in one that is up to 0.1 eV per atom above the lowest, with another gap and another ranking of the magnetic orders. In our tests against measurement, r²SCAN bound trivalent americium too weakly, by about 0.8 eV for each Am atom, and tetravalent by 0.4. So it can make americium divalent where it really isn't.", "The ground state's moments on americium are the spins alone, without the orbital moments that spin–orbit coupling brings. In trivalent americium, the usual kind, the orbital moment cancels the spin, so americium may really have no moment.", "r²SCAN puts the filled 5f levels of americium too high and the empty ones too low, so the real gap may be much wider than r²SCAN's, as it was by 1.5 to 2 eV in our tests of three dioxides.", "With spin–orbit coupling a gap in r²SCAN is usually too narrow, so it needn't be nearer the real one than the gap without.", "r²SCAN can choose the wrong magnetic order, or give one to a crystal that really has none."], "caution": "Some of these results are doubtful; see the notes after them.", "values": {"neel_temperature_K": null}, "structure": {"cell": {"a": 7.38, "b": 5.551, "c": 9.733}, "sites": [["K", "4c", 0.1568, 0.25, 0.0834], ["Am", "4c", -0.0015, 0.25, 0.6931], ["P", "4c", 0.2282, 0.25, 0.415], ["O", "4c", 0.0191, 0.25, 0.4221], ["O", "4c", 0.3064, 0.25, 0.5629], ["O", "8d", 0.2077, 0.5218, 0.8383]], "relaxed_in": "r²SCAN", "starting_structure": "a guess, made by putting other elements into another crystal's structure, with its cell estimated from like compounds, by learned potentials and a fit to DFT's volumes"}, "ground_state": {"method": "r²SCAN", "program": "dft", "energy_above_hull_meV_per_atom": 31, "magnetic_order": "antiferromagnetic"}, "notes_on_the_results": {"notes": ["Because of the f moments of Am, none of the figures below is given as a value.", "They are fitted to E = −Σ J e·e over pairs of unit vectors, so a positive J favours parallel spins. There are 7 couplings, out to 6.8 Å, which take in those of longer bonds. The fit misses the energies by 0.00 meV per spin, where those energies span 3.7 meV per spin. The spins are Am 7.0 μB, by the orders' net moments. Spin–orbit coupling is left out, and the functional describes the f moments of Am badly, so what follows may be far from the truth.", "The chief couplings in meV, each with the first atom's number of such neighbours and how their spins lie: Am–Am −1.43 (2 at 3.85 Å, opposed), −0.06 (2 at 4.67 Å, opposed), +0.28 (2 at 5.55 Å, parallel), +0.01 (2 at 6.59 Å, opposed), +0.03 (4 at 6.70 Å, parallel), +0.07 (4 at 6.72 Å, parallel), +0.05 (4 at 6.76 Å, opposed).", "All of one atom's couplings add up to: Am +3.75 meV. In such a sum each counts as positive where it favours this order. In the model, parallel spins lie 2.8 meV per spin above this order, with the structure held.", "In the model this order is stable against every small turn, so no spiral, canting or other order lies lower.", "In a classical Monte Carlo (UppASD) it orders at 8.4 K, against 15 K in mean field. The Curie–Weiss temperature is −6.9 K for these classical spins.", "Magnons, by UppASD's linear spin-wave theory without anisotropy: their band is 1.2 meV wide, and long waves travel at 0.46 km/s in the fastest direction and 0.25 in the slowest."]}, "run_times": {"this_property": ["r²SCAN single point, 3 runs (28 atoms, 24 k-points, spin-polarised): 32 s to 1.8 min each on 4 vCPUs, summing to 3.0 min.", "r²SCAN single point, 12 runs (spin-polarised): from 13 s (28 atoms, 24 k-points) to 3.2 min (56 atoms, 12 k-points) on 16 vCPUs, summing to 12 min.", "UppASD, classical Heisenberg Monte Carlo temperature scan with the model's ground state and spin waves (4 spins and 40 couplings per cell, supercells of some thousands of spins): 16 s on 16 vCPUs (Intel Xeon).", "Together these used 3.4 vCPU-hours."]}}